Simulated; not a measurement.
{"formula": "MgSn2O5", "space_group": "Cmcm", "property": "point defect", "of": {"defect": "Ce on Mg's site"}, "method": {"name": "r²SCAN supercell at one k-point, searched from several starting structures in PBEsol, relaxed in VASP, given its energies by single points in our DFT code, corrected for its size, and set against HSE06's band edges", "program": "VASP 6.6.1 for the supercells' structures, with our DFT code for their energies, our DFT code for the band edges and the permittivity, and pydefect 0.10.1 for the correction", "known_error": "Levels of a 4f shell weren't checked against measurement, but in r²SCAN Eu's lay 1.1 and 2.9 eV nearer the valence band, in two crystals, than an empirical model of spectra puts them; formation energies were 0.5 eV off for Schottky and Frenkel pairs, nearly all in halides, and a like calculation of neutral oxygen vacancies was 0.8 eV off. All those tests but the oxygen vacancies' had VASP's energies for the supercells, and not our DFT code's. The cells weren't relaxed again in our DFT code, which would usually change the energies only slightly. A capture's relaxation and emission peak are more sensitive to that."}, "notes": ["Those differ slightly, which adds to the error of any difference between the runs, and can by itself fail a check.", "Charges from +2 to −2 were calculated, in a supercell of 80 atoms whose images lie 10.2 Å apart. There, at one mean-value k-point, away from Γ, VASP relaxed 19 defect structures with PBEsol, and then, with r²SCAN, the best at each charge that the defect held. A relaxation stops, often at its first step in the second functional, once it is predicted to gain under 4 meV more in the first or 8 meV in the second, and that gain is counted. One that runs out of steps may have up to 50 meV left. The size correction (after Kumagai and Oba) uses a static permittivity of 8.1 to 10.8 by axis.", "Where Ce has a partly filled d or f shell, its levels are less sure, since r²SCAN misplaces such a shell. Spin–orbit coupling is left out, though it is strong in the f shell of Ce.", "The remaining notes are on the crystal's structure and ground state.", "The gap in r²SCAN is typically 20 to 30% too narrow, by our tests."], "caution": "Some of these results are doubtful; see the notes after them.", "values": {"host_band_gap_eV": 3.6, "stable_charges": [2, 1, 0], "further_charges_may_be_stable": true, "transition_levels": [{"charges": "+2/+1", "above_valence_band_eV": 2.82, "below_conduction_band_eV": 0.78}, {"charges": "+1/0", "above_valence_band_eV": null, "below_conduction_band_eV": null}], "formation_energy_with_fermi_level_at_valence_band_top_eV": {"+2": -3.9, "+1": -1.08, "0": null}, "formation_energy_with_fermi_level_in_mid_gap_eV": -0.3, "growth_for_these_energies": {"favours_the_defect": "most", "chemical_potentials_from_elements_at_0_K_eV": {"Ce": -5.54, "Mg": -3.18}, "in_equilibrium_with": ["the phases into which the crystal would decompose, in its place", "elemental Sn", "solid Mg₂SnO₄ from Alexandria", "solid CeO₂ from the Materials Project"]}, "unpaired_electrons": {"+2": 0, "+1": 1}, "capture_of_a_carrier": {"charge_before": 1, "captures": "hole", "zero_phonon_line_eV": 2.82, "relaxation_energy_eV": null, "mean_phonon_energy_meV": null, "huang_rhys_factor": null, "classical_barrier_to_nonradiative_capture_eV": null, "emission_peak_if_radiative_eV": null, "emission_width_at_300_K_eV": null}}, "structure": {"cell": {"a": 3.941, "b": 10.319, "c": 10.214}, "sites": [["Mg", "4c", 0, 0.1877, 0.25], ["Sn", "8f", 0, 0.1356, 0.5666], ["O", "4c", 0, 0.7745, 0.25], ["O", "8f", 0, 0.0516, 0.1151], ["O", "8f", 0, 0.3059, 0.0642]], "relaxed_in": "r²SCAN", "starting_structure": "a calculated one from the Materials Project"}, "ground_state": {"method": "r²SCAN", "program": "our DFT code", "energy_above_hull_meV_per_atom": 57, "magnetic_order": "none"}, "notes_on_the_results": {"notes": ["Aligned by the mean electrostatic potential, HSE06's valence-band top lies 0.76 eV below r²SCAN's, and its conduction-band bottom 0.21 eV above r²SCAN's, whose gap is 2.62 eV with the supercell's settings. These values leave out spin–orbit coupling, which hardly changes the ground state's gap. Unless it is said below, a deep level stays put while those edges move, so its depth changes by that edge's shift.", "The formation energies and levels are from single points in our DFT code with r²SCAN, at the same k-point, on the structures that VASP relaxed: the perfect cell's and the defect's at charges of +2, +1 and 0. The elements' energies are our DFT code's too, as the chemical potentials are. The structures, the spins, the orbitals that decide which states count, the band masses and the relaxation that follows a capture are VASP's. So are r²SCAN's own gap and band edges above, and the energy by which the perfect crystal traps a carrier, which therefore compares only roughly with the energies here.", "The level (+1/0) isn't given: a further electron may well be held like the one before it, but this method can't show how deeply. It isn't known whether the defect can turn negative.", "At a charge of +2, it has 6 O at 2.08 to 2.33 Å, where Mg had 6 O at 1.97 to 2.26 Å. At a charge of +1, with one unpaired electron and 79% of the atoms' spin on one Ce, it has 6 O at 2.14 to 2.41 Å, where Mg had 6 O at 1.97 to 2.26 Å.", "These energies put the crystal 57 meV per atom above its competing phases of other formulas, so it is taken as level with them, which narrows the chemical potentials' range or fixes them.", "At a charge of +1 the defect can capture a hole from the valence-band top, which frees 2.82 eV. The energy that the atoms then give to phonons is too sensitive to the small forces that were left on the initial structure, so it isn't given, and nor is what follows from it. Any error in HSE06's gap passes into these energies. Transitions within Ce's own d or f shells weren't calculated. The hole is taken from its band's edge, though by this method it first traps itself in this crystal, by 0.78 eV, which would lower the zero-phonon line by as much.", "These further numbers aren't settled. By r²SCAN's own states, at +2, +1 and 0, (+1/0) lies 0.96 eV inside the conduction band. A carrier in a wide orbital is counted from its band edge there, and moves with it from r²SCAN to HSE06. The energy of so spread an electron depends on the cell. At its one k-point, the perfect crystal's lowest empty level lies 0.69 eV above the conduction-band bottom.", "These numbers aren't settled, and are only for information. With the Fermi level at the valence-band top, the formation energy came out at 2.47 eV or less at a charge of 0. A bound isn't a run's energy, but that of the next charge with a weakly bound carrier added.", "O₂ is taken as no richer than at 1000 K and 1 bar, and all else is at 0 K. With the Fermi level less than 1.95 eV above the valence-band top its energy is below zero, so it would form until it had pushed the Fermi level back. No growth is in equilibrium with so unstable a crystal. Its own atoms' chemical potentials are on average 0.06 eV higher than those that are used, and one element's may be many times that, which would shift the formation energies, but not the levels.", "Only the nearest neighbours are listed, so longer bonds may be left out. HSE06 often makes so wide a gap too narrow, by a few tenths of an eV or, in the widest, by over 2 eV, so levels may lie further from one edge or both than is given, and one just inside the true gap may be missed. The edges' error also passes into the formation energies of charged states, and of those with a shallow or localised carrier."]}, "run_times": {"this_property": ["Our DFT code, r²SCAN single point (16 atoms, 48 k-points): 13 s on 4 vCPUs (Intel Xeon Platinum 8488C).", "Our DFT code, HSE06 single point with band energies (16 atoms, 81 k-points, bands at 3 k-points): 86 s on 16 vCPUs (AMD EPYC).", "Our DFT code, r²SCAN single point with band energies (16 atoms, 96 k-points, bands at 4 k-points): 8 s on 4 vCPUs (Intel Xeon 6975P-C).", "Our DFT code, r²SCAN DFPT Γ-point phonons, permittivity and Born charges with their ground state (16 atoms, 80 k-points, further k-points of its own for the field's response): 88 s on 4 vCPUs (Intel Xeon 6975P-C).", "pydefect, finite-size charge corrections, 17 runs: 2 to 3 s each on 4 vCPUs (AMD EPYC), summing to 43 s.", "Our DFT code, r²SCAN single point, 4 runs (80 atoms, 1 k-point): from 29 s to 11 min (spin-polarised, charged cell) on 4 vCPUs (Intel Xeon), summing to 18 min.", "Its runs, timed or not, include those on the perfect crystal, and any on an element, but not those behind its hull of competing phases."]}}